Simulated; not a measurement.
{"formula": "YSc3Se6", "space_group": "P2_1/m", "property": "point defect", "of": {"defect": "F on Se's site", "site": ["Se", "2e", 0.4534, 0.25, 0.113]}, "method": {"name": "HSE06 supercell at one k-point, with the atoms held where r²SCAN left them after a search in PBEsol, and corrected for its size", "program": "VASP 6.6.1, with our DFT code for the band gap and the permittivities, and pydefect 0.10.1 for the correction"}, "notes": ["Only the nearest neighbours are listed, so longer bonds may be left out.", "A shallow level's depth isn't the hybrid's own, since the model takes its mass and permittivity from the study in r²SCAN."], "caution": "Some of these results are doubtful; see the notes after them.", "structure": {"cell": {"a": 11.561, "b": 3.909, "c": 11.381, "beta": 112.37}, "sites": [["Y", "2e", 0.0491, 0.25, 0.2056], ["Sc", "2e", 0.1662, 0.25, 0.5957], ["Sc", "2e", 0.437, 0.25, 0.338], ["Sc", "2e", 0.7058, 0.25, 0.9802], ["Se", "2e", 0.1064, 0.25, 0.9684], ["Se", "2e", 0.3923, 0.25, 0.5616], ["Se", "2e", 0.4534, 0.25, 0.113], ["Se", "2e", 0.7418, 0.25, 0.757], ["Se", "2e", 0.7911, 0.25, 0.2385], ["Se", "2e", 0.9264, 0.25, 0.5878]], "relaxed_in": "r²SCAN", "starting_structure": "a calculated one from the Alexandria database"}, "values": {"host_band_gap_eV": 1.17, "stable_charges": [1, 0], "transition_levels": [{"charges": "+1/0", "above_valence_band_eV": 1.14, "below_conduction_band_eV": 0.03, "kind": "shallow donor"}]}, "ground_state": {"method": "r²SCAN", "program": "our DFT code", "energy_above_hull_meV_per_atom": 38, "magnetic_order": "none"}, "notes_on_the_results": {"notes": ["Charges from +1 to −1 were calculated, in a supercell of 60 atoms whose images lie 11.4 Å apart. There, at one mean-value k-point, away from Γ, VASP relaxed 13 defect structures with PBEsol, and then, with r²SCAN, the best at each charge that the defect held. A relaxation stops, often at its first step in the second functional, once it is predicted to gain under 4 meV more in the first or 8 meV in the second, and that gain is counted. One that runs out of steps may have up to 50 meV left. The size correction (after Kumagai and Oba) uses a static permittivity of 18 to 22 by axis. Of three sites it is on the one that is lowest at a charge of +1, by 0.20 and 0.96 eV in PBEsol. Its other charges were started only there, and on another site its levels may differ. Of the six sites that Se has, only three were calculated.", "VASP then ran HSE06 on two of the defect's structures and on the perfect cell, with the atoms held. Those are the states that were stable in r²SCAN or might become so, and the hybrid hasn't tested any other charge. The valence-band top is the perfect cell's highest level, moved by r²SCAN's step from its k-point to the true top, and the gap of 1.2 eV is HSE06's by our DFT code.", "As the Fermi level rises through the gap, the defect's charge goes from +1 to 0. (+1/0) is shallow: no deeper state of its electron was found, and a hydrogen-like model with a calculated band mass of 0.8 free-electron masses binds it by roughly 0.028 eV. No negative state was found to be stable in the gap.", "Counting from the valence-band top, the study from r²SCAN's energies, in the same gap, has (+1/0) shallow, about 0.028 eV from the conduction-band bottom by a hydrogen-like model.", "At a charge of +1, it has 2 Sc at 2.08 Å, where Se had 3 Sc at 2.62 Å (of which 1 Sc is now 3.33 Å away), and lies 0.8 Å off the site.", "In HSE06 some of the charge is in a band at a charge of 0, so that state is left out.", "At a charge of −1 the extra electrons spread widely from each of the search's usual starting structures that settled in PBEsol, whose conduction band lies too low. So four distorted starting structures were relaxed again at a k-point where that band lies 0.47 eV higher. None gave a settled structure with those electrons localised in the gap. A DX centre isn't ruled out.", "These further numbers aren't settled. A state at a charge of 0 isn't counted, since some of the charge is in a band. If it is counted, then by HSE06's own states, at +1 and 0, (+1/0) lies 0.12 eV inside the conduction band. The energy of so spread an electron depends on the cell. At its one k-point, the perfect crystal's lowest empty level lies 0.28 eV above the conduction-band bottom, and the electron gains up to 0.09 eV by exchange with itself.", "The remaining notes are on the crystal's structure and ground state.", "At its size, the gap in r²SCAN is typically 20 to 40% too narrow, by our tests, and can be under half the real one."], "on_the_method": {"known_error": "Twenty donors' levels were 0.13 eV from measured ones on average, but the eight deeper than 0.1 eV were 0.3 off and the worst 1.2."}}, "run_times": {"this_property": ["Our DFT code, r²SCAN single point (20 atoms, 24 k-points): 44 s on 4 vCPUs (Intel Xeon).", "Our DFT code, HSE06 single point (20 atoms, 48 k-points): 3.9 min on 32 vCPUs (Intel Xeon).", "Our DFT code, r²SCAN single point with band energies (20 atoms, 48 k-points, bands at 4 k-points): 11 s on 16 vCPUs (AMD EPYC).", "Our DFT code, r²SCAN DFPT Γ-point phonons, permittivity and Born charges with their ground state (20 atoms, 90 k-points, further k-points of its own for the field's response): 5.5 min on 16 vCPUs (AMD EPYC).", "pydefect, finite-size charge corrections, 12 runs: 2 s each on 4 vCPUs, summing to 24 s.", "Its runs, timed or not, include those on the perfect crystal, and the semilocal search for the defect's structures."]}}